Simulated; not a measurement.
{"series": "Ru adatoms on Si(100), with different endings", "what_changes": "the surface's ending", "about": "These values are gathered from the members' own records, and the series may have further members that aren't given here. A pair of members is compared in the methods that have both. The methods disagree on it if two put it in opposite orders, each by more than any stated margin, and it's otherwise too close to tell if one is within that margin. Signs are counted likewise. A percentage is null where the mean size is within the margin. Agreement between methods doesn't show that they're right.", "quantities": [{"quantity": "adsorption energy, in eV", "methods_and_checks": ["Plane-wave PAW in the DFT code. Sites and paths were searched on a learned potential that was corrected to each member's first method, and were converged in every semilocal one, while any hybrid's values are single points. An adsorption energy is from the clean slab and the free atom, and is negative where the atom binds. Against 26 measured adsorption energies of metal atoms, nearly all on metals, r²SCAN+rVV10's median error is 26% (0.53 eV; always guessing the measured median gives 15%), and it binds too strongly in 21. That misses our mark of 10%."], "members": [{"member": "Si(100)-(2×1), with one H on each dimer atom", "note": "Its own record lists a doubt, and the adatom is only metastable on the surface. A rearranged structure has an adsorption energy of -5.01 eV in r²SCAN+rVV10. The search's lowest site opens no bond of the surface's caps. A separate start, with the atom inside one of the surface's bonds to H, ended with one Si–H bond open, 1.60 eV higher in r²SCAN+rVV10. That is only a local minimum, and other such structures, which can be far lower, weren't sought.", "r²SCAN+rVV10": -4.531, "rev-vdW-DF2": -4.975, "PBEsol": -5.867, "HSE06+D3(BJ)": -4.167}, {"member": "Si(100)-(2×1), with one OH and one H on each dimer, and every OH on the same side of the row", "note": "Its own record lists a doubt, and the adatom is only metastable on the surface. A rearranged structure has an adsorption energy of -5.76 eV in r²SCAN+rVV10. Its lowest site has opened a bond of the surface's caps.", "r²SCAN+rVV10": -5.323, "rev-vdW-DF2": -5.695, "PBEsol": -6.482, "HSE06+D3(BJ)": -4.585}, {"member": "bare Si(100), with buckled dimers (p(2×2))", "note": "Its own record lists a doubt, and the adatom is only metastable on the surface. A rearranged structure has an adsorption energy of -7.49 eV in r²SCAN+rVV10.", "r²SCAN+rVV10": -5.578, "rev-vdW-DF2": -6.045, "PBEsol": -6.898, "HSE06+D3(BJ)": -4.668}], "agreement": {"margin": 0.02, "all methods": {"on_each_member's_sign": {"agree": 3, "disagree": 0}, "on_each_pair's_order": {"agree": 3, "disagree": 0}}, "rev-vdW-DF2 against r²SCAN+rVV10": {"on_each_member's_sign": {"agree": 3, "disagree": 0}, "on_each_pair's_order": {"agree": 3, "disagree": 0}, "mean_difference": -0.428, "mean_absolute_difference_as_percent_of_the_mean_size": 8.3, "mean_absolute_difference_in_changes_between_members_as_percent_of_their_mean_size": 9.1}, "PBEsol against r²SCAN+rVV10": {"on_each_member's_sign": {"agree": 3, "disagree": 0}, "on_each_pair's_order": {"agree": 3, "disagree": 0}, "mean_difference": -1.27, "mean_absolute_difference_as_percent_of_the_mean_size": 24.7, "mean_absolute_difference_in_changes_between_members_as_percent_of_their_mean_size": 16.9}, "HSE06+D3(BJ) against r²SCAN+rVV10": {"on_each_member's_sign": {"agree": 3, "disagree": 0}, "on_each_pair's_order": {"agree": 3, "disagree": 0}, "mean_difference": 0.671, "mean_absolute_difference_as_percent_of_the_mean_size": 13.0, "mean_absolute_difference_in_changes_between_members_as_percent_of_their_mean_size": 52.1}}}]}